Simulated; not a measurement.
{"formula": "Zn2Al2S5", "space_group": "P2_1", "property": "phonon spectrum", "method": {"name": "harmonic phonons by finite displacements in r²SCAN", "program": "The DFT code for the forces and phonopy 4.13 for the interpolation, with our own scripts for the force constants and sums", "known_error": "In our tests of r²SCAN on insulators without moments, the highest optical frequency at Γ, without any longitudinal shift, was typically 1.3% from the measured one (91 crystals) and the entropy at 298 K 1.2% (62), with nine in ten within about 6 and 4%, but one soft polar mode was 30% too low."}, "notes": ["The force constants are from frozen waves at 8 distinct wavevectors, on a superlattice that is at least 12 Å across.", "The LO–TO splitting is from Born charges and ε∞ found by perturbation theory with r²SCAN.", "The optical frequencies at Γ are without the shift of the longitudinal modes.", "The sums over the modes are given whether or not the crystal survives to each temperature, and leave out anharmonicity and thermal expansion.", "An instability between the calculated wavevectors could be missed, as could a weak one to a uniform strain.", "The Debye temperature is that of a Debye spectrum with the same mean frequency, and can lie far from the usual one, which rests on the sound waves.", "The dispersion's lines are in the reciprocal axes of the conventional cell, and run from Γ up to the wave that doubles the primitive cell. A point with * is interpolated, which is least sure for the lowest branches, and can make a real mode imaginary. At ζ = 0 the longitudinal modes have their shift for that direction.", "Wavevectors q are in the reciprocal axes of the conventional cell.", "The remaining notes are on the crystal's structure and ground state.", "The gap in r²SCAN is typically 20 to 30% too narrow, by our tests."], "values": {"has_imaginary_modes": false, "highest_frequency_cm-1": 511, "optical_frequencies_at_gamma_cm-1": [78, 84, 87, 89, 95, 97, 113, 114, 120, 124, 132, 132, 136, 150, 162, 170, 172, 182, 186, 195, 204, 219, 238, 259, 265, 270, 274, 283, 290, 295, 299, 302, 313, 329, 331, 332, 337, 356, 361, 417, 419, 422, 428, 434, 437, 442, 442, 452, 459, 472, 478], "highest_longitudinal_frequency_at_gamma_cm-1": 511, "frequencies_at_zone_boundary_cm-1": {"q = (0, 0, 1/2)": [47, 47, 52, 57, 73, 85, 91, 98, 100, 103, 110, 116, 125, 127, 138, 138, 149, 164, 171, 175, 182, 183, 193, 198, 219, 237, 263, 268, 269, 282, 282, 286, 298, 301, 307, 311, 328, 331, 335, 337, 358, 360, 416, 420, 428, 428, 437, 439, 440, 446, 457, 462, 488, 499], "q = (1/2, 0, 0)": [59, 62, 76, 81, 84, 91, 94, 95, 98, 100, 106, 114, 118, 124, 133, 141, 150, 158, 170, 172, 181, 189, 189, 200, 228, 236, 254, 263, 267, 269, 287, 296, 298, 300, 303, 312, 325, 331, 334, 337, 357, 360, 415, 416, 425, 429, 436, 440, 449, 453, 459, 469, 476, 493], "q = (0, 1/2, 0)": [64, 64, 66, 66, 86, 86, 93, 93, 101, 101, 119, 119, 135, 135, 140, 140, 151, 151, 157, 157, 174, 174, 209, 209, 243, 243, 259, 259, 271, 271, 284, 284, 294, 294, 305, 305, 331, 331, 346, 346, 357, 357, 423, 423, 427, 427, 446, 446, 455, 455, 466, 466, 478, 478], "q = (1/2, 0, 1/2)": [65, 69, 71, 72, 82, 83, 84, 94, 104, 111, 113, 115, 118, 127, 132, 142, 153, 164, 165, 166, 183, 187, 189, 194, 229, 241, 251, 262, 267, 274, 283, 298, 299, 301, 307, 308, 328, 333, 333, 336, 346, 369, 417, 417, 424, 430, 432, 439, 445, 453, 457, 470, 470, 504], "q = (0, 1/2, 1/2)": [73, 73, 81, 81, 84, 84, 91, 91, 99, 99, 117, 117, 129, 129, 138, 138, 151, 151, 160, 160, 176, 176, 204, 204, 240, 240, 256, 256, 272, 272, 287, 287, 294, 294, 306, 306, 333, 333, 348, 348, 355, 355, 422, 422, 427, 427, 444, 444, 456, 456, 469, 469, 477, 477], "q = (1/2, 1/2, 1/2)": [80, 80, 86, 86, 89, 89, 94, 94, 104, 104, 120, 120, 129, 129, 134, 134, 152, 152, 155, 155, 173, 173, 208, 208, 244, 244, 259, 259, 271, 271, 287, 287, 292, 292, 302, 302, 332, 332, 337, 337, 359, 359, 420, 420, 435, 435, 448, 448, 458, 458, 462, 462, 481, 481], "q = (1/2, 1/2, 0)": [82, 82, 85, 85, 88, 88, 96, 96, 105, 105, 118, 118, 125, 125, 136, 136, 149, 149, 153, 153, 179, 179, 208, 208, 249, 249, 257, 257, 267, 267, 287, 287, 291, 291, 304, 304, 331, 331, 339, 339, 359, 359, 420, 420, 434, 434, 449, 449, 458, 458, 464, 464, 478, 478]}, "dispersion_cm-1": {"(ζ, 0, 0)": {"ζ = 0": [0, 0, 0, 78, 84, 87, 89, 95, 97, 113, 114, 120, 124, 132, 133, 138, 150, 164, 170, 172, 182, 186, 195, 209, 219, 237, 261, 265, 270, 274, 289, 290, 295, 299, 302, 313, 329, 331, 334, 337, 357, 363, 417, 422, 424, 428, 437, 441, 442, 452, 457, 465, 472, 498], "ζ = 1/4*": [36, 41, 65, 76, 82, 89, 92, 96, 101, 107, 108, 111, 121, 127, 133, 139, 150, 159, 170, 174, 181, 187, 194, 204, 223, 239, 258, 264, 268, 272, 287, 293, 297, 300, 302, 313, 327, 331, 334, 337, 355, 363, 415, 420, 425, 429, 436, 441, 447, 452, 459, 465, 474, 496], "ζ = 1/2": [59, 62, 76, 81, 84, 91, 94, 95, 98, 100, 106, 114, 118, 124, 133, 141, 150, 158, 170, 172, 181, 189, 189, 200, 228, 236, 254, 263, 267, 269, 287, 296, 298, 300, 303, 312, 325, 331, 334, 337, 357, 360, 415, 416, 425, 429, 436, 440, 449, 453, 459, 469, 476, 493]}, "(0, ζ, 0)": {"ζ = 0": [0, 0, 0, 78, 84, 87, 89, 95, 97, 113, 114, 120, 126, 132, 132, 136, 150, 162, 170, 171, 182, 186, 196, 204, 219, 238, 259, 265, 272, 283, 284, 290, 295, 299, 304, 313, 331, 332, 334, 343, 356, 361, 419, 421, 425, 428, 434, 438, 441, 451, 459, 469, 478, 493], "ζ = 1/4*": [35, 37, 73, 78, 81, 83, 92, 93, 97, 108, 114, 121, 127, 130, 135, 135, 148, 157, 161, 174, 174, 180, 199, 210, 229, 245, 258, 267, 271, 275, 283, 288, 293, 297, 304, 307, 331, 332, 339, 346, 353, 364, 422, 423, 425, 428, 440, 441, 450, 453, 458, 469, 476, 488], "ζ = 1/2": [64, 64, 66, 66, 86, 86, 93, 93, 101, 101, 119, 119, 135, 135, 140, 140, 151, 151, 157, 157, 174, 174, 209, 209, 243, 243, 259, 259, 271, 271, 284, 284, 294, 294, 305, 305, 331, 331, 346, 346, 357, 357, 423, 423, 427, 427, 446, 446, 455, 455, 466, 466, 478, 478]}, "(0, 0, ζ)": {"ζ = 0": [0, 0, 0, 78, 84, 88, 89, 95, 97, 113, 114, 122, 124, 132, 132, 136, 150, 162, 170, 172, 182, 188, 195, 205, 219, 237, 259, 269, 270, 274, 283, 295, 299, 302, 303, 313, 329, 331, 336, 337, 356, 361, 417, 420, 422, 430, 437, 441, 442, 445, 452, 472, 476, 502], "ζ = 1/4*": [26, 27, 47, 70, 73, 86, 89, 98, 100, 105, 114, 118, 127, 130, 134, 137, 149, 164, 171, 173, 180, 186, 194, 201, 219, 237, 262, 266, 271, 276, 284, 290, 299, 301, 305, 312, 328, 331, 336, 337, 357, 361, 416, 420, 424, 430, 437, 440, 441, 445, 454, 466, 483, 501], "ζ = 1/2": [47, 47, 52, 57, 73, 85, 91, 98, 100, 103, 110, 116, 125, 127, 138, 138, 149, 164, 171, 175, 182, 183, 193, 198, 219, 237, 263, 268, 269, 282, 282, 286, 298, 301, 307, 311, 328, 331, 335, 337, 358, 360, 416, 420, 428, 428, 437, 439, 440, 446, 457, 462, 488, 499]}}, "density_of_states": {"bin_width_cm-1": 40, "percent_of_modes": [0, 6, 15, 12, 8, 4, 9, 11, 10, 2, 9, 11, 2]}, "mean_frequency_cm-1": 254, "mean_frequency_by_element_cm-1": {"Zn": 146, "Al": 332, "S": 266}, "debye_temperature_of_the_mean_frequency_K": 488, "widest_gap_cm-1": 45, "branch_groups": [{"branches": 24, "range_cm-1": [0, 211], "kinetic_energy_percent": {"S": 45, "Zn": 39, "Al": 17}}, {"branches": 12, "range_cm-1": [219, 314], "kinetic_energy_percent": {"S": 74, "Zn": 18}}, {"branches": 6, "range_cm-1": [325, 369], "kinetic_energy_percent": {"S": 88}}, {"branches": 12, "range_cm-1": [414, 511], "kinetic_energy_percent": {"Al": 58, "S": 42}}], "zero_point_energy_meV_per_atom": 47.3, "vibrational_free_energy_meV_per_atom": {"50 K": 47, "100 K": 44, "200 K": 31, "298 K": 9, "600 K": -100, "1000 K": -302}, "vibrational_entropy_J_per_K_mol_atoms": {"50 K": 2.2, "100 K": 7.6, "200 K": 17.9, "298 K": 25.9, "600 K": 42.0, "1000 K": 54.5}, "isochoric_heat_capacity_J_per_K_mol_atoms": {"50 K": 4.8, "100 K": 11.1, "200 K": 18.5, "298 K": 21.5, "600 K": 24.0, "1000 K": 24.6}, "isochoric_specific_heat_at_298_K_J_per_g_K": 0.562, "mean_on_site_force_constant_N_per_m": {"Zn": 110, "Al": 209, "S": 160}, "rms_displacement_along_one_axis_at_298_K_Å": {"Zn": 0.108, "Al": 0.093, "S": 0.096}, "rms_displacement_along_one_axis_at_0_K_Å": {"Zn": 0.048, "Al": 0.052, "S": 0.052}, "rms_displacement_by_axis_at_298_K_Å": {"Zn": {"a": 0.109, "b": 0.107, "c": 0.108}, "Al": {"a": 0.093, "b": 0.094, "c": 0.092}, "S": {"a": 0.097, "b": 0.095, "c": 0.097}}}, "structure": {"cell": {"a": 6.508, "b": 6.148, "c": 9.895, "beta": 109.16}, "sites": [["Zn", "2a", 0.0304, 0, 0.3893], ["Zn", "2a", 0.2388, 0.9863, 0.8077], ["Al", "2a", 0.1614, 0.4996, -0.0001], ["Al", "2a", 0.3712, 0.4972, 0.3968], ["S", "2a", 0.0406, 0.6156, 0.4009], ["S", "2a", 0.1639, 0.1299, 0.0037], ["S", "2a", 0.2433, 0.6119, 0.8091], ["S", "2a", 0.3758, 0.1286, 0.4057], ["S", "2a", 0.4276, 0.6228, 0.1983]], "relaxed_in": "r²SCAN", "starting_structure": "a calculated one from the Materials Project"}, "ground_state": {"method": "r²SCAN", "program": "dft", "energy_above_hull_meV_per_atom": 15, "magnetic_order": "none"}, "notes_on_the_results": {"notes": ["The zone's boundary is listed only where a wave doubles the cell. The softest mode there has 49% of its kinetic energy on Zn, 40% on S and 11% on Al, and moves the atoms mostly along a."]}, "run_times": {"this_property": ["r²SCAN single point, 55 runs (18 atoms, 32 k-points): 16 to 22 s each on 4 vCPUs (AMD EPYC), summing to 17 min.", "r²SCAN single point, 189 runs (36 atoms, 16 k-points): 8 to 22 s each on 16 vCPUs, summing to 40 min.", "r²SCAN DFPT permittivity and Born charges with their ground state (18 atoms, 24 k-points, further k-points of its own for the field's response): 15 s on 16 vCPUs (AMD EPYC).", "phonopy, phonon spectrum and thermal properties from given force constants (18 atoms): 3 s on 4 vCPUs (AMD EPYC).", "phonopy, phonon density of states from given force constants (18 atoms): 2 s on 4 vCPUs (AMD EPYC).", "phonopy, phonon dispersion from given force constants (18 atoms): 2 s on 4 vCPUs (AMD EPYC).", "Together these used 12 vCPU-hours."]}}